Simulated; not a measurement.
{"series": "Permittivity and gap: perovskite BaTiO₃ with 1 K for Ba in 8 formula units, made neutral, with its cations in a quasi-random order, stress-free", "what_changes": "what makes it neutral", "about": "These values are gathered from the members' own records, and the series may have further members that aren't given here. A pair of members is compared in the methods that have both. The methods disagree on it if two put it in opposite orders, each by more than any stated margin, and it's otherwise too close to tell if one is within that margin. Signs are counted likewise. A percentage is null where the mean size is within the margin. Agreement between methods doesn't show that they're right.", "quantities": [{"quantity": "1000 over the mean static permittivity", "methods_and_checks": ["DFT in VASP at 0 K, in small ordered cells, from structures that the learned potential PET-MAD proposed. Each functional has its own relaxations. A ferroelectric cell's permittivity is that of one frozen domain. So a dopant or strain that makes it more polar can lower it here, and yet raise it at room temperature, by bringing the Curie point nearer. No such permittivity has a check against measurements. Of the checks against measurements that bear on such cells, r²SCAN+rVV10 passed 2 and missed 3, as the members' records say. It missed the check of changes with doping and alloying. A doped cell is one arrangement in one shape of cell, either of which can decide the sign of a change."], "members": [{"member": "1 Nb for Ti", "note": "By formal charges, its ions' shifts give a polarisation in µC/cm² of 21.8 in r²SCAN+rVV10, 21.4 in PBEsol and 17 in the LDA. Its own record lists a doubt.", "r²SCAN+rVV10": 16.5, "PBEsol": 15.6, "LDA": 12.9}, {"member": "1 Ta for Ti", "note": "By formal charges, its ions' shifts give a polarisation in µC/cm² of 20.5 in r²SCAN+rVV10, 20.3 in PBEsol and 16.5 in the LDA. Its own record lists a doubt.", "r²SCAN+rVV10": 19.3, "PBEsol": 18.1, "LDA": 14.4}], "agreement": {"margin": 0.4, "all methods": {"on_each_member's_sign": {"agree": 2, "disagree": 0}, "on_each_pair's_order": {"agree": 1, "disagree": 0}}, "PBEsol against r²SCAN+rVV10": {"on_each_member's_sign": {"agree": 2, "disagree": 0}, "on_each_pair's_order": {"agree": 1, "disagree": 0}, "mean_difference": -1.05, "mean_absolute_difference_as_percent_of_the_mean_size": 5.9, "mean_absolute_difference_in_changes_between_members_as_percent_of_their_mean_size": 10.7}, "LDA against r²SCAN+rVV10": {"on_each_member's_sign": {"agree": 2, "disagree": 0}, "on_each_pair's_order": {"agree": 1, "disagree": 0}, "mean_difference": -4.25, "mean_absolute_difference_as_percent_of_the_mean_size": 23.7, "mean_absolute_difference_in_changes_between_members_as_percent_of_their_mean_size": 46.4}}}, {"quantity": "the permittivity between fields of ±1 MV/cm along the most polarisable axis", "methods_and_checks": ["DFT in VASP at 0 K, in small ordered cells, from structures that the learned potential PET-MAD proposed. Each functional has its own relaxations. Of the checks against measurements that bear on such cells, r²SCAN+rVV10 passed none and missed 1, as the members' records say. A doped cell is one arrangement in one shape of cell, either of which can decide the sign of a change."], "members": [{"member": "1 Nb for Ti", "note": "The field switches it in the LDA. Its own record lists a doubt.", "r²SCAN+rVV10": 71.1, "PBEsol": 74.0, "LDA": 246.0}, {"member": "1 Ta for Ti", "note": "The field switches it in the LDA. Its own record lists a doubt.", "r²SCAN+rVV10": 56.1, "PBEsol": 62.0, "LDA": 235.0}], "agreement": {"margin": 2.1, "all methods": {"on_each_member's_sign": {"agree": 2, "disagree": 0}, "on_each_pair's_order": {"agree": 1, "disagree": 0}}, "PBEsol against r²SCAN+rVV10": {"on_each_member's_sign": {"agree": 2, "disagree": 0}, "on_each_pair's_order": {"agree": 1, "disagree": 0}, "mean_difference": 4.4, "mean_absolute_difference_as_percent_of_the_mean_size": 6.9, "mean_absolute_difference_in_changes_between_members_as_percent_of_their_mean_size": 20.0}, "LDA against r²SCAN+rVV10": {"on_each_member's_sign": {"agree": 2, "disagree": 0}, "on_each_pair's_order": {"agree": 1, "disagree": 0}, "mean_difference": 177.0, "mean_absolute_difference_as_percent_of_the_mean_size": 278.1, "mean_absolute_difference_in_changes_between_members_as_percent_of_their_mean_size": 26.7}}}, {"quantity": "the gap, in eV", "methods_and_checks": ["DFT in VASP at 0 K, in small ordered cells, from structures that the learned potential PET-MAD proposed. Each functional has its own relaxations, but for the hybrids and any G₀W₀, which are on the r²SCAN+rVV10 structures. Of the checks against measurements that bear on such cells, HSE06 passed 1 and missed none, as the members' records say. A doped cell is one arrangement in one shape of cell, either of which can decide the sign of a change."], "members": [{"member": "1 Nb for Ti", "note": "Its own record lists a doubt.", "r²SCAN+rVV10": 2.52, "PBEsol": 2.11, "LDA": 1.98, "HSE06": 3.59, "dielectric-dependent hybrid": 3.63}, {"member": "1 Ta for Ti", "note": "Its own record lists a doubt.", "r²SCAN+rVV10": 2.63, "PBEsol": 2.22, "LDA": 2.08, "HSE06": 3.73, "dielectric-dependent hybrid": 3.78}], "agreement": {"margin": 0.02, "all methods": {"on_each_member's_sign": {"agree": 2, "disagree": 0}, "on_each_pair's_order": {"agree": 1, "disagree": 0}}, "PBEsol against r²SCAN+rVV10": {"on_each_member's_sign": {"agree": 2, "disagree": 0}, "on_each_pair's_order": {"agree": 1, "disagree": 0}, "mean_difference": -0.41, "mean_absolute_difference_as_percent_of_the_mean_size": 15.9, "mean_absolute_difference_in_changes_between_members_as_percent_of_their_mean_size": 0.0}, "LDA against r²SCAN+rVV10": {"on_each_member's_sign": {"agree": 2, "disagree": 0}, "on_each_pair's_order": {"agree": 1, "disagree": 0}, "mean_difference": -0.545, "mean_absolute_difference_as_percent_of_the_mean_size": 21.2, "mean_absolute_difference_in_changes_between_members_as_percent_of_their_mean_size": 9.1}, "HSE06 against r²SCAN+rVV10": {"on_each_member's_sign": {"agree": 2, "disagree": 0}, "on_each_pair's_order": {"agree": 1, "disagree": 0}, "mean_difference": 1.08, "mean_absolute_difference_as_percent_of_the_mean_size": 42.1, "mean_absolute_difference_in_changes_between_members_as_percent_of_their_mean_size": 27.3}, "dielectric-dependent hybrid against r²SCAN+rVV10": {"on_each_member's_sign": {"agree": 2, "disagree": 0}, "on_each_pair's_order": {"agree": 1, "disagree": 0}, "mean_difference": 1.13, "mean_absolute_difference_as_percent_of_the_mean_size": 43.9, "mean_absolute_difference_in_changes_between_members_as_percent_of_their_mean_size": 36.4}}}]}